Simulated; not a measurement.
{"formula": "Ba2Ir", "space_group": "C2/m", "property": "one free layer's structure and bands, and the energy to peel it off the crystal", "method": {"name": "r²SCAN+rVV10", "program": "dft", "known_error": "In our tests its exfoliation energies lay within the wide scatter of measurements for three crystals and 35% under the one measurement for a fourth, and of gapless layers only graphene has been compared, whose work function it put 0.3 eV too low."}, "notes": ["The layer's values leave out spin–orbit coupling.", "The layer was relaxed with about 14 Å of vacuum between its images, keeping its symmetry, and wasn't tested for distortions or unstable vibrations. Its cell is converged to about 0.3% by its stress, with any steps made between relaxations in fixed cells.", "The space group and the ground state are the bulk crystal's, as are the sizes of the errors in the later notes, though their warnings about the method hold for the layer too."], "caution": "Some of these results are doubtful; see the notes after them.", "structure": {"free_layer": {"layer_group_in_its_standard_setting": "c2/m11", "cell": {"a": 4.313, "b": 7.685, "gamma": 106.3}, "columns": ["element", "x", "y", "height_Å"], "atoms": [["Ba", 0.9522, 0.9045, -1.88], ["Ba", 0.2049, 0.4098, -1.471], ["Ba", 0.7951, 0.5902, 1.471], ["Ba", 0.0478, 0.0955, 1.88], ["Ir", 0.5868, 0.1736, -0.113], ["Ir", 0.4132, 0.8264, 0.113]], "relaxed_in": "r²SCAN+rVV10"}, "bulk_crystal": {"cell": {"a": 14.595, "b": 4.327, "c": 9.63, "beta": 128.32}, "sites": [["Ba", "4i", 0.0537, 0, 0.2503], ["Ba", "4i", 0.2879, 0, 0.1987], ["Ir", "4i", 0.4067, 0, 0.9861]], "relaxed_in": "r²SCAN+rVV10", "starting_structure": "a calculated one from the Alexandria database"}}, "values": {"exfoliation_energy_meV_per_Å2": 31.9, "exfoliation_energy_meV_per_atom": 168, "layer_band_gap_eV": 0.0, "layer_states_at_fermi_level_per_eV_per_atom": 0.83, "layer_work_function_eV": 2.45, "layer_magnetic_order": "none", "layer_thickness_between_outermost_nuclei_Å": 3.76, "layer_strain_when_freed_percent": {"least": -0.3, "greatest": 1.1}, "layer_spacing_in_the_crystal_Å": 7.56, "shortest_contact_between_layers_Å": 4.79}, "ground_state": {"method": "r²SCAN+rVV10", "program": "dft", "energy_above_hull_meV_per_atom": 84, "magnetic_order": "none"}, "notes_on_the_results": {"notes": ["Those differ slightly, which adds to the error of any difference between the runs, and can by itself fail a check.", "The shortest contact between the crystal's layers is Ba–Ba, which may be partly a chemical bond, unlike those in the van der Waals crystals of our tests.", "The remaining notes are on the crystal's structure and ground state.", "No moments are counted, by the atomic spheres and the net moment, but the run that gives the ground state's energy is spin-polarised, which the real crystal may not be. Its spin density's absolute value adds up to 0.13 μB per atom. Other results here may be for a state without spin."]}, "run_times": {"this_property": ["r²SCAN+rVV10 single point, 9 runs (6 atoms, 936 k-points): 20 to 36 s each on 16 vCPUs (AMD EPYC), summing to 4.3 min.", "r²SCAN+rVV10 single point, 2 runs (6 atoms, 104 k-points, cell with vacuum): 49 to 57 s each on 4 vCPUs (AMD EPYC).", "r²SCAN+rVV10 single point, 2 runs (6 atoms, 104 k-points, spin-polarised, cell with vacuum): 68 to 97 s each on 16 vCPUs (AMD EPYC).", "r²SCAN+rVV10 relaxation in a fixed cell, 5 runs (6 atoms, 104 k-points, cell with vacuum): from 37 s (2 steps) to 72 s (5 steps) on 16 vCPUs (AMD EPYC), summing to 4.8 min.", "r²SCAN+rVV10 single point with band energies (6 atoms, 104 k-points, bands at 146 k-points, cell with vacuum): 31 s on 16 vCPUs (AMD EPYC).", "Together these used 3.4 vCPU-hours."]}}